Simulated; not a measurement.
{"step": "CF3* → CF2* + F*", "face": "Rh(211)", "about": "Part of a network of reactions for the thermal atomic layer deposition of Rh on itself. The slab was cut from the crystal at rev-vdW-DF2's lattice (a = 3.811 Å), and is 8.4 Å thick, with its lowest 50% of atoms held. It has (111) terraces three atoms wide, between (100) steps. In rev-vdW-DF2's tests of this slab with Cl, CO and an adatom, a finer k-mesh than the energies' moved an energy of adsorption by up to 0.02 eV (1.3%), a wider cell (where the site was the same) by 0.006 eV (0.4%), and more held layers by 0.03 eV (1.7%), where the percentages are of those energies' mean size. The clean slab has no moment in rev-vdW-DF2, but r²SCAN+rVV10 has a magnetic state that is 2 meV an atom lower, which isn't used.", "method": "Plane-wave PAW DFT in our DFT code. rev-vdW-DF2 made the structures and vibrations, from starts that learned potentials proposed, and r²SCAN+rVV10, optB88-vdW and RPBE are single points on those structures. optB88-vdW is close kin to rev-vdW-DF2, so their agreement shows little, and RPBE has no dispersion, so it binds large fragments too weakly. A star marks what is adsorbed. Each fragment is alone in its cell on a clean face, where a film that grows is crowded and rough. Energies are electronic, with no zero-point energy unless they say so. The slab is Rh72, with its lowest 36 atoms held, in a cell of 1.07 nm² by 25 Å, with a dipole correction. Its k-mesh is 2×2 shifted for structures and 3×3 for energies, which are extrapolated from a Gaussian smearing of 0.2 eV. Each energy had a search for lower electronic states. rev-vdW-DF2's also tested for a magnet, and the other methods have spin only where it found one. Wavenumbers are with the slab held still, so by the reduced mass the stretch of a bond to one of its atoms is too low, by up to about half where that atom is much the lighter. Reactants and products are each at their lowest found, and apart, from runs that aren't among those timed here. Atoms count as bonded within 1.22 times the sum of their covalent radii plus 0.1 Å, and hollows of different stacking aren't told apart.", "search": "The learned potential PET-MAD began 18 scans and 40 guesses with the bonds half made, and refined the lowest, which it also tried at 24 other places. Another learned potential climbed from 32 copies of the lowest tops. DFT tried 2 of the lowest paths, and a lower one may exist. Moves between sites and conformers are taken to be faster than the step. One calculator jumped between all these structures, which is the likely cause of any warning on its trajectory's energy.", "known_errors": ["Against 15 barriers of small molecules on Ru, Rh, Ir and NiAl, derived from measurements (three are those of functionals that match molecular beams, one of them RPBE), the mean absolute error was 0.41 eV (46% of the mean size) in rev-vdW-DF2, 0.50 (55%) in r²SCAN+rVV10, 0.35 (39%) in optB88-vdW and 0.16 (18%) in RPBE. On average rev-vdW-DF2 put the 7 from the gas 0.56 eV (77%) too low, the 5 splittings on the surface 0.29 eV (31%) too low and the 3 recombinations 0.28 eV (22%) too high. In rev-vdW-DF2, 29 differences between them of over 0.2 eV (0.87 on average) were 58% off, and 86% had the right sign. So rev-vdW-DF2 missed our pass mark (0.2 eV and 25%, with differences under 50% off and 85% right in sign). RPBE met it. Trends between faces are barely tested. No measured case had a halogen, a precursor or a large ligand, or was on Mo or a silicide.", "A random 162 steps were searched again on PET-MAD alone, about three times as hard and from another seed. In rev-vdW-DF2 its top was over 0.1 eV lower (about 14% of a typical barrier) in 24, and that much higher in 11. Only 10 of the lower ones were converged saddles that lead to the products, and those were at most 0.5 eV lower.", "As a test of the program alone, VASP made r²SCAN+rVV10 single points on the same structures for 1099 steps of smaller fragments without spin. Its barriers differed from our DFT code's by a mean 0.004 eV (0.6% of their mean size), and by at most 0.03."], "outcome": "The top is a saddle that was converged on DFT's forces, with a negative curvature along its mode. DFT relaxations from its two sides gave the structures before and after it. Those could stop at 0.05 eV/Å, so either may be a shelf and no true minimum.", "top_above_the_reactants_eV": {"rev-vdW-DF2": 0.21, "r²SCAN+rVV10": 0.25, "optB88-vdW": 0.2, "RPBE": 0.24, "range": "0.05 eV, 22% of their mean size (0.05 eV without RPBE)"}, "reaction_energy_eV": {"rev-vdW-DF2": -0.81, "r²SCAN+rVV10": -0.87, "optB88-vdW": -0.82, "RPBE": -0.73, "range": "0.14 eV, 17% of their mean size (0.06 eV without RPBE)", "signs": "agree"}, "rates": {"about": "By transition-state theory, at kT/h over the highest in free energy of the top and the two sides, with no tunnelling, diffusion or count of equivalent paths. Where two fragments meet, a constant is per site, and is to be multiplied by both coverages. The adsorbate's atoms vibrate harmonically on a rigid slab, with imaginary modes and those under 50 cm⁻¹ raised to that, which understates the entropy of what is loosely bound.", "°C": [200, 300, 400], "forward": {"rev-vdW-DF2_zero_point_change_to_the_top_eV": -0.03, "rev-vdW-DF2_prefactor_over_the_top_at_300_°C_per_s": "4.4e+12", "log10_rate_constant_per_s": {"rev-vdW-DF2": [10.7, 11.1, 11.3], "r²SCAN+rVV10": [10.3, 10.8, 11.1], "optB88-vdW": [10.9, 11.2, 11.5], "RPBE": [10.4, 10.9, 11.2], "range": [0.6, 0.4, 0.4], "range_without_RPBE": [0.6, 0.4, 0.4]}}, "backward": {"rev-vdW-DF2_zero_point_change_to_the_top_eV": 0.01, "rev-vdW-DF2_prefactor_over_the_top_at_300_°C_per_s": "6.3e+12", "log10_rate_constant_per_s": {"rev-vdW-DF2": [1.8, 3.7, 5.1], "r²SCAN+rVV10": [0.7, 2.9, 4.3], "optB88-vdW": [1.9, 3.8, 5.2], "RPBE": [2.4, 4.2, 5.5], "range": [1.7, 1.3, 1.2], "range_without_RPBE": [1.2, 0.9, 0.9]}}}, "in_rev-vdW-DF2": {"apart": {"CF3*": "C to 1 Rh", "F*": "F to 2 Rh", "CF2*": "C to 2 Rh"}, "along_the_path": {"before": {"eV_against_the_top_on_the_structures_mesh": -0.21, "parting_C2–F4_Å": 1.42, "bonded": "C to 1 Rh"}, "top": {"eV_against_the_top_on_the_structures_mesh": 0.0, "parting_C2–F4_Å": 1.9, "bonded": "C to 1 Rh; F to 1 Rh"}, "after": {"eV_against_the_top_on_the_structures_mesh": -0.99, "parting_C2–F4_Å": 5.41, "bonded": "C to 2 Rh; F to 2 Rh"}}, "at_the_top": {"bonds_to_the_slab_Å": {"C2–Rh(s)": [1.95], "F4–Rh(s)": [2.06]}, "own_bonds_Å": {"F1–C2": 1.32, "C2–F3": 1.32}, "bader_charge_e": -0.49, "bader_charges_e": {"F1": -0.63, "C2": 1.33, "F3": -0.63, "F4": -0.57}, "work_function_eV": {"clean": 5.15, "with_it": 5.57}, "d_band_centre_of_the_bonded_atoms_when_clean_eV": -1.6, "largest_move_of_a_slab_atom_Å": 0.08, "wavenumbers_cm-1": "276i 26 56 92 203 240 300 322 508 645 1117 1137", "structure_Å": "F1 0.00 0.00 2.65; C2 -0.82 -0.79 1.99; F3 -1.33 -1.67 2.83; F4 -2.30 0.40 2.05; Rh(s) -0.62 -1.12 0.08; Rh(s) -2.70 0.61 0.04"}}, "run_times": ["a search for a fragment's poses with the learned potential PET-MAD (76 atoms): 411 s on 16 vCPUs (AMD EPYC).", "a search for a step's saddles with the learned potential PET-MAD (76 atoms): 440 s on 16 vCPUs (Intel Xeon).", "rev-vdW-DF2 search for a saddle and its ends in our DFT code, with the learned potential PET-MAD choosing the steps (76 atoms): 1,066 s on 16 vCPUs (AMD EPYC).", "rev-vdW-DF2 relaxation of a slab in our DFT code (72 atoms): 34 s on 16 vCPUs (AMD EPYC).", "rev-vdW-DF2 single point on a slab in our DFT code, with a search for lower electronic states, 3 runs (72 to 76 atoms): 25 to 1,193 s each on 16 vCPUs (AMD EPYC, Intel Xeon).", "r²SCAN+rVV10 single point on a slab in our DFT code, with a search for lower electronic states, 2 runs (72 to 76 atoms): 122 to 188 s each on 16 vCPUs (AMD EPYC).", "optB88-vdW single point on a slab in our DFT code, with a search for lower electronic states, 2 runs (72 to 76 atoms): 38 to 75 s each on 16 vCPUs (AMD EPYC).", "RPBE single point on a slab in our DFT code, with a search for lower electronic states, 2 runs (72 to 76 atoms): 29 to 64 s each on 16 vCPUs (AMD EPYC, Intel Xeon).", "searches for saddles and their ends with a learned potential, and not DFT (76 atoms): 23 s on one shared H100.", "rev-vdW-DF2 force constants of an adsorbate by finite differences in our DFT code (76 atoms): 490 s on 16 vCPUs (AMD EPYC)."]}